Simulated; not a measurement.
{"step": "CH3C(O)CHCCH2* → CH3C(O)CHCCH* + H*", "face": "IrAl(110)", "about": "Part of a network of reactions for the thermal atomic layer deposition of IrAl on itself. The slab was cut from the crystal at rev-vdW-DF2's lattice (a = 3.006 Å), and is 6.5 Å thick, with its lowest 50% of atoms held and Al and Ir outermost. In rev-vdW-DF2 it had the lowest surface energy, by only 1 to 3%, of 8 endings of 5 low-index faces that aren't polar, each in its smallest cell, at chemical potentials midway between those of the film's equilibria with its two neighbouring solids. In rev-vdW-DF2's tests of this slab with Cl, CO and an adatom, a finer k-mesh than the energies' moved an energy of adsorption by up to 0.04 eV (2.2%), a wider cell (where the site was the same) by 0.02 eV (1.0%), and more held layers by 0.08 eV (4.1%), where the percentages are of those energies' mean size.", "method": "Plane-wave PAW DFT in our DFT code. rev-vdW-DF2 made the structures and vibrations, from starts that learned potentials proposed, and r²SCAN+rVV10, optB88-vdW and RPBE are single points on those structures. optB88-vdW is close kin to rev-vdW-DF2, so their agreement shows little, and RPBE has no dispersion, so it binds large fragments too weakly. A star marks what is adsorbed. Each fragment is alone in its cell on a clean face, where a film that grows is crowded and rough. Energies are electronic, with no zero-point energy unless they say so. The slab is Al32Ir32, with its lowest 32 atoms held, in a cell of 1.02 nm² by 25 Å, with a dipole correction. Its k-mesh is 2×2 shifted for structures and 3×3 for energies, which are extrapolated from a Gaussian smearing of 0.2 eV. Each energy had a search for lower electronic states. rev-vdW-DF2's also tested for a magnet, and the other methods have spin only where it found one. Wavenumbers are with the slab held still, so by the reduced mass the stretch of a bond to one of its atoms is too low, by up to about half where that atom is much the lighter. Reactants and products are each at their lowest found, and apart, from runs that aren't among those timed here. Free molecules and solids were relaxed in rev-vdW-DF2 too, in cells and meshes of their own, and each method has one cutoff for them and the slab. Atoms count as bonded within 1.22 times the sum of their covalent radii plus 0.1 Å, and hollows of different stacking aren't told apart.", "search": "The learned potential PET-MAD began 18 scans and 40 guesses with the bonds half made, and refined the lowest, which it also tried at 24 other places. Another learned potential climbed from 32 copies of the lowest tops. DFT tried 2 of the lowest paths, and a lower one may exist. Moves between sites and conformers are taken to be faster than the step. One calculator jumped between all these structures, which is the likely cause of any warning on its trajectory's energy.", "known_errors": ["Against 15 barriers of small molecules on Ru, Rh, Ir and NiAl, derived from measurements (three are those of functionals that match molecular beams, one of them RPBE), the mean absolute error was 0.41 eV (46% of the mean size) in rev-vdW-DF2, 0.50 (55%) in r²SCAN+rVV10, 0.35 (39%) in optB88-vdW and 0.16 (18%) in RPBE. On average rev-vdW-DF2 put the 7 from the gas 0.56 eV (77%) too low, the 5 splittings on the surface 0.29 eV (31%) too low and the 3 recombinations 0.28 eV (22%) too high. In rev-vdW-DF2, 29 differences between them of over 0.2 eV (0.87 on average) were 58% off, and 86% had the right sign. So rev-vdW-DF2 missed our pass mark (0.2 eV and 25%, with differences under 50% off and 85% right in sign). RPBE met it. Trends between faces are barely tested. No measured case had a halogen, a precursor or a large ligand, or was on Mo or a silicide.", "A random 162 steps were searched again on PET-MAD alone, about three times as hard and from another seed. In rev-vdW-DF2 its top was over 0.1 eV lower (about 14% of a typical barrier) in 24, and that much higher in 11. Only 10 of the lower ones were converged saddles that lead to the products, and those were at most 0.5 eV lower.", "As a test of the program alone, VASP made r²SCAN+rVV10 single points on the same structures for 1099 steps of smaller fragments without spin. Its barriers differed from our DFT code's by a mean 0.004 eV (0.6% of their mean size), and by at most 0.03."], "outcome": "The top is a saddle that was converged on DFT's forces, with a negative curvature along its mode. DFT relaxations from its two sides gave the structures before and after it. Those could stop at 0.05 eV/Å, so either may be a shelf and no true minimum.", "top_above_the_reactants_eV": {"rev-vdW-DF2": 0.52, "r²SCAN+rVV10": 0.45, "optB88-vdW": 0.6, "RPBE": 0.64, "range": "0.19 eV, 34% of their mean size (0.15 eV without RPBE)"}, "top_above_the_free_molecule_eV": {"rev-vdW-DF2": -2.24, "r²SCAN+rVV10": -2.55, "optB88-vdW": -2.14, "RPBE": -0.93, "range": "1.62 eV, 82% of their mean size (0.41 eV without RPBE)", "signs": "agree"}, "reaction_energy_eV": {"rev-vdW-DF2": -0.59, "r²SCAN+rVV10": -0.85, "optB88-vdW": -0.47, "RPBE": -0.25, "range": "0.60 eV, 111% of their mean size (0.38 eV without RPBE)", "signs": "agree"}, "rates": {"about": "By transition-state theory, at kT/h over the highest in free energy of the top and the two sides, with no tunnelling, diffusion or count of equivalent paths. Where two fragments meet, a constant is per site, and is to be multiplied by both coverages. The adsorbate's atoms vibrate harmonically on a rigid slab, with imaginary modes and those under 50 cm⁻¹ raised to that, which understates the entropy of what is loosely bound.", "°C": [200, 300, 400], "forward": {"rev-vdW-DF2_zero_point_change_to_the_top_eV": -0.14, "rev-vdW-DF2_prefactor_over_the_top_at_300_°C_per_s": "3.7e+12", "log10_rate_constant_per_s": {"rev-vdW-DF2": [8.4, 9.2, 9.7], "r²SCAN+rVV10": [9.1, 9.8, 10.2], "optB88-vdW": [7.6, 8.5, 9.2], "RPBE": [7.1, 8.1, 8.8], "range": [2.0, 1.7, 1.4], "range_without_RPBE": [1.5, 1.3, 1.0]}}, "backward": {"rev-vdW-DF2_zero_point_change_to_the_top_eV": -0.01, "rev-vdW-DF2_prefactor_over_the_top_at_300_°C_per_s": "4.8e+12", "log10_rate_constant_per_s": {"rev-vdW-DF2": [0.9, 3.0, 4.4], "r²SCAN+rVV10": [-1.1, 1.3, 3.0], "optB88-vdW": [1.4, 3.4, 4.8], "RPBE": [3.3, 4.9, 6.1], "range": [4.4, 3.6, 3.1], "range_without_RPBE": [2.5, 2.1, 1.8]}}, "from_the_gas": {"about": "Of an ideal gas that is trapped at every collision, and then either leaves or takes this step, on 15 sites a nm².", "collisions_per_site_and_s_at_10_Pa": [8900.0, 8100.0, 7500.0], "log10_chance_per_collision": {"rev-vdW-DF2": [0.0, 0.0, 0.0], "r²SCAN+rVV10": [0.0, 0.0, 0.0], "optB88-vdW": [0.0, 0.0, 0.0], "RPBE": [0.0, 0.0, -0.1], "range": [0.0, 0.0, 0.1], "range_without_RPBE": [0.0, 0.0, 0.0]}}}, "in_rev-vdW-DF2": {"apart": {"CH3C(O)CHCCH2*": "C to 1 Ir (×2); O to 1 Al", "CH3C(O)CHCCH*": "C to 2 Al and 1 Ir (×2); O to 1 Al and 1 Ir", "H*": "H to 1 Ir"}, "along_the_path": {"before": {"eV_against_the_top_on_the_structures_mesh": -0.55, "parting_C1–H3_Å": 1.11, "bonded": "C to 1 Ir (×2); O to 1 Al"}, "top": {"eV_against_the_top_on_the_structures_mesh": 0.0, "parting_C1–H3_Å": 1.49, "bonded": "C to 1 Al and 1 Ir (×2); H to 1 Ir; O to 1 Al"}, "after": {"eV_against_the_top_on_the_structures_mesh": -0.36, "parting_C1–H3_Å": 2.33, "bonded": "C to 1 Al and 1 Ir (×2); H to 1 Ir; O to 1 Al"}}, "at_the_top": {"bonds_to_the_slab_Å": {"C1–Ir(s)": [2.17], "C1–Al(s)": [2.18], "H3–Ir(s)": [1.67], "C4–Ir(s)": [2.1], "C4–Al(s)": [2.37], "O12–Al(s)": [1.82]}, "own_bonds_Å": {"C1–C4": 1.41, "C4–C5": 1.43, "C5–C7": 1.38, "C7–C8": 1.5, "C7–O12": 1.31}, "bader_charge_e": -1.32, "bader_charges_e": {"C1": -0.51, "C4": -0.28, "C5": -0.03, "C7": 0.66, "C8": 0.03, "O12": -1.32}, "work_function_eV": {"clean": 5.22, "with_it": 4.47}, "d_band_centre_of_the_bonded_atoms_when_clean_eV": -1.69, "largest_move_of_a_slab_atom_Å": 0.2, "wavenumbers_cm-1": "821i 52 117 137 155 185 238 282 286 406 452 509 573 605 620 664 757 854 940 993 1013 1116 1132 1205 1296 1353 1377 1417 1432 1514 1868 2939 2991 2996 3041 3049", "structure_Å": "C1 0.00 0.00 1.63; H2 0.65 0.22 2.49; H3 -0.67 1.32 1.47; C4 -0.91 -1.07 1.67; C5 -1.12 -1.81 2.87; H6 -0.97 -1.27 3.81; C7 -1.47 -3.14 2.97; C8 -1.79 -3.79 4.28; H9 -1.74 -3.09 5.11; H10 -2.80 -4.23 4.22; H11 -1.09 -4.63 4.46; O12 -1.52 -3.94 1.93; Al(s) 0.80 -1.25 0.04; Ir(s) -0.24 1.24 -0.14; Ir(s) -1.94 -1.14 -0.17; Al(s) -1.04 -3.65 0.20"}}, "notes": ["No barrier was sought between the gas and its adsorbed state."], "run_times": ["a search for a fragment's poses with the learned potential PET-MAD (76 atoms): 350 s on 16 vCPUs (AMD EPYC).", "a search for a step's saddles with the learned potential PET-MAD (76 atoms): 366 s on 16 vCPUs (Intel Xeon).", "rev-vdW-DF2 search for a saddle and its ends in our DFT code, with the learned potential PET-MAD choosing the steps (76 atoms): 474 s on 16 vCPUs (AMD EPYC).", "rev-vdW-DF2 relaxation of a slab in our DFT code (64 atoms): 18 s on 16 vCPUs (AMD EPYC).", "rev-vdW-DF2 single point on a slab in our DFT code, with a search for lower electronic states, 3 runs (64 to 76 atoms): 13 to 187 s each on 16 vCPUs (AMD EPYC).", "r²SCAN+rVV10 single point on a slab in our DFT code, with a search for lower electronic states, 2 runs (64 to 76 atoms): 79 to 105 s each on 16 vCPUs (AMD EPYC).", "optB88-vdW single point on a slab in our DFT code, with a search for lower electronic states, 2 runs (64 to 76 atoms): 30 to 160 s each on 16 vCPUs (AMD EPYC, Intel Xeon).", "RPBE single point on a slab in our DFT code, with a search for lower electronic states, 2 runs (64 to 76 atoms): 19 to 39 s each on 16 vCPUs (AMD EPYC).", "searches for saddles and their ends with a learned potential, and not DFT (76 atoms): 21 s on one shared H100.", "rev-vdW-DF2 force constants of an adsorbate by finite differences in our DFT code, 2 runs (76 atoms): 365 to 418 s each on 16 vCPUs (AMD EPYC)."]}